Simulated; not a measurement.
{"formula": "Li2Pb3PuS6", "space_group": "C2/m", "property": "effective masses", "method": {"name": "r²SCAN without spin–orbit coupling or phonons, as the bare bands' conductivity masses, averaged over each edge's carriers at 300 K", "program": "The DFT code and BoltzTraP2 26.3.1", "known_error": "We have no test on magnets or on bands as narrow as its electrons', whose masses depend strongly on the functional, and whose real carriers often hop as small polarons."}, "notes": ["A carrier's mass is the harmonic mean over directions.", "The distance to the next band is the least at one k-point, among the states within 0.1 eV of the edge.", "The moments are held in their order, which a real crystal may have lost at 300 K. Another order, even of nearly the same energy, can halve or double a heavy mass.", "In reality an actinide's 5f bands are much changed by spin–orbit coupling and by correlation, which are left out, so the figures for any edge that is made of them are only a rough guide.", "The remaining notes are on the crystal's structure and ground state.", "A partly filled 5f shell has several states in r²SCAN, and a calculation can end in one that is up to 0.1 eV per atom above the lowest, with another gap and another ranking of the magnetic orders.", "r²SCAN puts the filled 5f levels of plutonium too high and the empty ones too low, so the real gap may be much wider than r²SCAN's.", "With spin–orbit coupling a gap in r²SCAN is usually too narrow, so it needn't be nearer the real one than the gap without.", "r²SCAN can choose the wrong magnetic order, or give one to a crystal that really has none."], "caution": "Some of these results are doubtful; see the notes after them.", "values": {"electron_mass_mₑ": 13, "electron_masses_by_direction_mₑ": {"at 16° from the normal to the bc plane": 7.5, "at 16° from c": 20, "along b": 22}, "electron_density_of_states_mass_mₑ": 10, "effective_density_of_conduction_states_at_300_K_per_cm3": 8.4e+20, "distance_to_the_next_conduction_band_of_its_spin_eV": 0.18, "hole_mass_mₑ": 0.79, "hole_masses_by_direction_mₑ": {"at 10° from [101]": 0.42, "at 11° from [10−1]": 1.1, "along b": 2.2}, "hole_density_of_states_mass_mₑ": 1.0, "effective_density_of_valence_states_at_300_K_per_cm3": 2.6e+19, "distance_to_the_next_valence_band_of_its_spin_eV": 0.16}, "structure": {"cell": {"a": 6.966, "b": 12.066, "c": 7.073, "beta": 107.81}, "sites": [["Li", "4g", 0, 0.1825, 0], ["Pb", "2c", 0, 0, 0.5], ["Pb", "4h", 0, 0.333, 0.5], ["Pu", "2b", 0, 0.5, 0], ["S", "4i", 0.2627, 0, 0.2426], ["S", "8j", 0.239, 0.3407, 0.2176]], "relaxed_in": "r²SCAN", "starting_structure": "a calculated one from the Alexandria database"}, "ground_state": {"method": "r²SCAN", "program": "dft", "energy_above_hull_meV_per_atom": 22, "magnetic_order": "antiferromagnetic", "kind_of_order_is_decided_in_this_method": false}, "notes_on_the_results": {"notes": ["The gap of these bands, 0.55 eV, is well under HSE06's, 1.20, so their edges may be other states than the real ones, or have other shapes.", "The magnetic cell is twice as large as the crystal's primitive cell. That folds the bands, so the next band can be the same one, brought from another wavevector.", "The remaining notes are on the crystal's structure and ground state.", "The ground state's moments on plutonium are the spins alone, without the orbital moments that spin–orbit coupling brings. The real moments on plutonium, and their order, may be quite different, or they may vanish.", "The magnetic order is undecided, since the states that were compared may fill their orbitals differently."]}, "run_times": {"this_property": ["r²SCAN single point with band energies, 7 runs (24 atoms, 75 k-points, spin-polarised): from 3.2 min (bands at 215 k-points) to 14 min (bands at 320 k-points) on 16 vCPUs, summing to 50 min.", "BoltzTraP2, band interpolation and Boltzmann transport (24 atoms, 12 bands, 544 irreducible k-points): 12 s on 4 vCPUs (AMD EPYC).", "Together these used 13 vCPU-hours."]}}